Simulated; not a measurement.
{"formula": "K2AuSb", "space_group": "Cmcm", "property": "surface energy and band edges", "of": {"face": "(1 1 0)", "termination": "half a plane of K, with Sb at 1.42 Å beneath it as cut"}, "method": {"name": "r²SCAN+rVV10 on a slab, with HSE06 for the band edges that are marked so", "program": "dft", "known_error": "In our tests on ten faces, ionisation energies were on average 0.4 eV off in HSE06 and 0.8 in r²SCAN, and up to 1.1 and 1.7 too low (MgO), and seven faces' affinities 0.3 and 0.4 eV off on average, and up to 0.9 and 1.2; the surface energy is untested."}, "notes": ["The cut leaves half of one plane on each side, and a face that ends in a whole plane can have very different values.", "The slab is bare and stoichiometric. A learned potential (PET-OMat) chose its cut and starting positions, from which r²SCAN+rVV10 relaxed it, with its middle held. A reconstruction may have been missed.", "The values leave out spin–orbit coupling.", "The remaining notes are on the crystal's structure and ground state.", "Without spin–orbit coupling, a narrow gap in r²SCAN+rVV10 of a compound of Sb, Te, Hg or Tl can be too wide as well as too narrow."], "values": {"surface_energy_J_per_m2": 0.39, "ionisation_energy_eV": 2.56, "electron_affinity_eV": 1.37, "ionisation_energy_hse06_eV": 2.75, "electron_affinity_hse06_eV": 1.28, "gap_at_face_eV": 1.19, "tensile_surface_stress_averaged_over_directions_N_per_m": -0.1, "outer_atoms_move_out_from_slab_middle_A": {"K": -0.46}}, "structure": {"cell": {"a": 10.383, "b": 7.841, "c": 6.458}, "sites": [["K", "8g", 0.1701, 0.3329, 0.25], ["Au", "4a", 0, 0, 0], ["Sb", "4c", 0, 0.7308, 0.25]], "relaxed_in": "r²SCAN+rVV10", "starting_structure": "a calculated one from the Materials Project", "slab": {"atoms": 32, "thickness_A": 25.0, "surface_cell": {"a": 6.51, "b": 6.46, "gamma": 90.0}}}, "ground_state": {"method": "r²SCAN+rVV10", "program": "dft", "energy_above_hull_meV_per_atom": 0, "magnetic_order": "none"}, "notes_on_the_results": {"notes": ["The cut breaks 14.3 K–Sb (3.58 to 3.71 Å) bonds per nm², besides 14.3 K–K (3.53 to 4.26 Å) and 9.5 K–Au (3.54 Å) contacts, for the two new faces together."]}, "run_times": {"this_property": ["The learned potential PET-OMat, first guess at the structure, which DFT may not use (8 atoms): 12 s on 4 vCPUs (AMD EPYC).", "The learned potential PET-OMat, screening and relaxations of candidate slabs, 3 runs (at most 128 atoms): from 50 s (1 face) to 6.8 min (14 faces) on 16 vCPUs (AMD EPYC), summing to 8.5 min.", "r²SCAN+rVV10 relaxation in a fixed cell, 8 runs (cell with vacuum): from 10 s (24 atoms, 9 k-points, 4 steps) to 68 s (48 atoms, 8 k-points, 7 steps) on 16 vCPUs, summing to 3.9 min.", "r²SCAN+rVV10 single point, 8 runs: from 9 s (8 atoms, 4×4×4 k-mesh) to 36 s (24 atoms, 12 k-points, cell with vacuum) on 4 vCPUs (AMD EPYC), summing to 2.7 min.", "r²SCAN+rVV10 single point, 8 runs (cell with vacuum): from 13 s (32 atoms, 6 k-points) to 36 s (48 atoms, 8 k-points) on 16 vCPUs, summing to 3.0 min.", "r²SCAN+rVV10 single point with band energies, 4 runs (cell with vacuum): from 34 s (32 atoms, 12 k-points, bands at 16 k-points) to 69 s (32 atoms, 16 k-points, bands at 16 k-points) on 16 vCPUs, summing to 3.7 min.", "r²SCAN+rVV10 single point with band energies, 2 runs (8 atoms, bands at 1 k-point): 7 s (32 k-points) and 8 s (64 k-points) on 4 vCPUs (AMD EPYC).", "HSE06 single point with band energies (8 atoms, 64 k-points, bands at 1 k-point): 28 s on 16 vCPUs (AMD EPYC).", "HSE06 single point, 4 runs (cell with vacuum): from 27 s (24 atoms, 4 k-points) to 2.4 min (32 atoms, 6 k-points) on 16 vCPUs, summing to 3.9 min.", "Together these used 6.5 vCPU-hours.", "These runs were for 4 cuts of its faces together."]}}